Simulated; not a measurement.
{"formula": "MgHg3Cl8", "space_group": "R-3m", "property": "orbital make-up of the electronic states", "method": {"name": "r²SCAN+rVV10, with Löwdin's projections of the states", "program": "our DFT code", "known_error": "In our tests on 61 crystals, our DFT code and VASP agreed within 0.05 eV on a centre and 1 point on a share nine times in ten, but another choice of orbitals often changes a share by 10 to 60% of itself, and typically moves a centre by 0.1 eV, or by 0.3 for an early metal's d and 0.7 for a metal's p."}, "notes": ["Our DFT code projects the states on free atoms' orbitals, made orthogonal by Löwdin's method, and our own script averages over energy, so counts and shares are approximate.", "A shell's centre is the mean energy of the middle 80% of its filled states, over all its element's atoms, and its marks are the means around their 10% and 90% points. Its count includes its share of the bonds, so a formally empty shell has one too.", "Energies are from the valence-band top, and states are counted down to −17 eV. A shell may have gaps between its marks, so its centre is a mean and needn't be a level. Weight in a distant band can pull a mark far out, and the centre too.", "The shares of the highest filled and the lowest empty state are means over any states that are degenerate with them. Those within 0.3 eV can differ, since a flatter band nearby can outweigh that state.", "These states are calculated without spin–orbit coupling, which would split Hg 5d.", "The remaining notes are on the crystal's structure and ground state.", "The gap of a halide in r²SCAN+rVV10 is typically 25 to 35% too narrow, by our tests."], "caution": "Some of these results are doubtful; see the notes after them.", "values": {"filled_shells": {"Hg 5d": {"electrons_per_atom": 10.0, "centre_eV": -5.18, "lower_mark_eV": -5.6, "upper_mark_eV": -3.2}, "Cl 3p": {"electrons_per_atom": 5.6, "centre_eV": -1.8, "lower_mark_eV": -4.2, "upper_mark_eV": -0.3}}, "shares_within_0.3_eV_of_the_valence_band_top_percent": {"Cl 3p": 87, "Hg 5d": 13, "the rest": 1}, "shares_within_0.3_eV_of_the_conduction_band_bottom_percent": {"Cl 3p": 29, "the rest": 71}, "shares_of_the_highest_filled_state_percent": {"Cl 3p": 87, "Hg 5d": 12}, "shares_of_the_lowest_empty_state_percent": {"Cl 3p": 26, "the rest": 74}}, "structure": {"cell": {"a": 7.678, "c": 17.433}, "sites": [["Mg", "3a", 0, 0, 0], ["Hg", "9e", 0.5, 0, 0], ["Cl", "6c", 0, 0, 0.2496], ["Cl", "18h", 0.1571, 0.8429, 0.082]], "relaxed_in": "r²SCAN+rVV10", "starting_structure": "a calculated one from the Alexandria database"}, "ground_state": {"method": "r²SCAN+rVV10", "program": "our DFT code", "energy_above_hull_meV_per_atom": 32, "magnetic_order": "none"}, "notes_on_the_results": {"notes": ["The rest of the states lies in shells that aren't named, such as most elements' outer s, or in no orbital, as between the atoms. At the conduction-band bottom it is so large that the named shells are a poor description. Most metals' empty p shells aren't projected on, so their neighbours' counts and shares take in part of that weight.", "The remaining notes are on the crystal's structure and ground state.", "The crystal's relaxation began in space group C2/m with 12 atoms in the primitive cell, and ended within 0.03 Å of the higher symmetry of space group R-3m."]}, "run_times": {"this_property": ["Our DFT code, r²SCAN+rVV10 single point with density of states (12 atoms, 4×4×4 k-mesh, 9×9×9 k-mesh for the density of states): 49 s on 16 vCPUs (Intel Xeon)."]}}